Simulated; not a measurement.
{"formula": "RbK2Cu2Cl6", "space_group": "C2/m", "property": "band gap", "method": {"name": "HSE06, without phonons or spin–orbit coupling", "program": "dft", "known_error": "In our tests HSE06 and r²SCAN disagreed on which magnets are half-metals, as on Co₂MnSi and Co₂FeSi, and we have no test of one spin's gap against measurement."}, "notes": ["HSE06 exaggerates a metal's splitting of the spins, and can make a half-metal of one that really has no such gap, or no moments.", "The calculation keeps the crystal's symmetry, so it could miss a gap that needs orbitals or charges to order, or atoms to pair.", "The remaining notes are on the crystal's structure and ground state.", "r²SCAN binds monovalent Cu in halides too weakly against divalent Cu and the metal, by 0.3 to 0.5 eV for each Cu atom in our tests against measurement. So it makes the real CuCl, CuBr and CuI unstable, and halides with less Cu too stable.", "Without a U, r²SCAN+rVV10 can turn an insulating oxide or halide with moments into a metal.", "r²SCAN+rVV10 can give a metal moments that are too large, or that the real one lacks, and can choose the wrong order."], "caution": "The crystal's structure or ground state is in some doubt; see the notes after the results.", "structure": {"cell": {"a": 10.108, "b": 7.038, "c": 9.329, "beta": 107.02}, "sites": [["Rb", "2a", 0, 0, 0], ["K", "4i", 0.1848, 0, 0.6132], ["Cu", "4i", 0.4749, 0, 0.1794], ["Cl", "4i", 0.3149, 0, 0.9619], ["Cl", "8j", 0.0517, 0.2451, 0.3184]], "relaxed_in": "r²SCAN+rVV10", "starting_structure": "a calculated one from the Alexandria database"}, "values": {"band_gap_eV": 0.0, "gap_of_one_spin_eV": 5.34, "sizes_of_the_largest_moments_within_atomic_spheres_μB": {"Cu": 0.35}}, "ground_state": {"method": "r²SCAN+rVV10", "program": "dft", "energy_above_hull_meV_per_atom": 57, "band_gap_eV": 0.0, "magnetic_order": "ferromagnetic", "kind_of_order_is_decided_in_this_method": false}, "notes_on_the_results": {"notes": ["It is a half-metal in HSE06: the majority spin has a gap of 5.34 eV, with the Fermi level about 1.6 eV above the gap's lower edge.", "In r²SCAN+rVV10 it is a half-metal too.", "The remaining notes are on the crystal's structure and ground state.", "The magnetic order is undecided, since the lowest states are too close to rank with confidence.", "The ground state's Fermi level lies about 0.2 eV above a gap of about 0.3 eV, with 1 electron between them for every 11 atoms, and about 0.2 eV below a gap of about 3.2 eV, with 1 hole between them for every 11 atoms."]}, "run_times": {"this_property": ["HSE06 single point with band energies (11 atoms, 48 k-points, bands at 4 k-points, spin-polarised): 41 s on 16 vCPUs (Intel Xeon).", "HSE06 single point with band energies (11 atoms, 48 k-points, bands at 4 k-points, spin-polarised): 27 s on 32 vCPUs (AMD EPYC).", "PBEsol+U single point, 2 runs (11 atoms, 9 k-points, spin-polarised): 7 to 15 s each on 4 vCPUs.", "PBEsol+U search for the lowest filling of the orbitals (11 atoms, 9 k-points, spin-polarised, light settings): 8 s on 4 vCPUs (Intel Xeon).", "Together these used 27 vCPU-minutes."]}}